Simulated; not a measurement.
{"formula": "BaZnSe2", "space_group": "Pmc2_1", "property": "refractive index and optical absorption", "method": {"name": "r²SCAN+rVV10 by independent particles, moved to HSE06's gap, without excitons, local fields, phonons or spin–orbit coupling", "program": "dft", "known_error": "In our tests on 54 crystals with direct gaps over 1.2 eV, it missed the refractive index measured below the gap by 3% on average, while Abbe numbers were about a quarter too high, and absorption near the edge was often only half the measured."}, "notes": ["The onsets share the error of HSE06's gap. In our tests on 150 semiconductors to which it gave 1 to 4 eV, HSE06 missed the measured gap by 0.3 eV on average, and was up to about 1 eV too narrow in ionic ones.", "The remaining notes are on the crystal's structure and ground state.", "The gap in r²SCAN+rVV10 is typically 20 to 30% too narrow, by our tests."], "caution": "Some of these results are doubtful; see the notes after them.", "structure": {"cell": {"a": 4.268, "b": 14.459, "c": 7.458}, "sites": [["Ba", "2a", 0, 0.0986, 0], ["Ba", "2a", 0, 0.3903, 0.2719], ["Zn", "2b", 0.5, 0.1814, 0.5204], ["Zn", "2b", 0.5, 0.3855, 0.7269], ["Se", "2a", 0, 0.2925, 0.7023], ["Se", "2b", 0.5, 0.0479, 0.6883], ["Se", "2b", 0.5, 0.2268, 0.2229], ["Se", "2b", 0.5, 0.4842, -0.0015]], "relaxed_in": "r²SCAN+rVV10", "starting_structure": "a guess, made by putting other elements into another crystal's structure, and relaxing or resizing it with learned potentials"}, "values": {"refractive_index_at_long_wavelengths": 2.43, "electronic_permittivity": 5.91, "refractive_index_at_589_nm": 2.76, "refractive_index_at_589_nm_by_polarisation": {"along a": 2.77, "along b": 2.8, "along c": 2.72}, "birefringence_at_long_wavelengths": 0.018, "birefringence_at_589_nm": 0.077, "abbe_number": null, "onset_of_direct_absorption_at_1_per_μm_eV": 2.06, "onset_above_band_gap_eV": 0.07, "onset_of_direct_absorption_at_10_per_μm_eV": 3.06, "direct_absorption_at_589_nm_per_μm": 1.8, "efficiency_of_an_ideal_solar_cell_0.5_μm_thick_by_direct_absorption_percent": 20.9}, "ground_state": {"method": "r²SCAN+rVV10", "program": "dft", "energy_above_hull_meV_per_atom": 94, "magnetic_order": "none"}, "notes_on_the_results": {"notes": ["Every transition is moved up by 0.47 eV, which makes the least direct gap 1.99 eV, as in HSE06. That is also its band gap.", "The transition across r²SCAN+rVV10's least direct gap, at Γ, is allowed: its Kane energy 2|p|²/m is 1.09 eV, as a mean over polarisations (0.00 along a, 0.00 along b and 3.3 along c). Another strong transition lies only 0.09 eV higher, and isn't counted.", "Some polarisation reaches 1 per μm at 2.01 eV, and at 2.14 eV all of them do, a spread of 0.13 eV. By axis, it is first reached at 2.14 eV along a, 2.06 eV along b and 2.01 eV along c.", "Up to 9 eV, the mean ε₂, smoothed by 0.1 eV, has a peak of 8.9 at 6.6 eV.", "Light of 589 nm lies above the direct gap, so the index there is the real part of a complex one, which we haven't tested and which can change fast with the wavelength. The mean index rises by 0.0611 from 656 to 486 nm, for an Abbe number of 28.9, which doesn't count, since the crystal absorbs at or near those wavelengths.", "Sunlight (AM1.5G) offers 14.9 mA/cm² above the band gap of 1.99 eV, of which a film 500 nm thick on a mirror, with no reflection at its front, absorbs 13.5. With only the radiative loss of a perfect absorber with that gap, a film's efficiency would be 20.9%.", "Spin–orbit coupling, which is left out, narrows the band gap by 0.10 eV, and may move the onsets by as much."]}, "run_times": {"this_property": ["HSE06 single point with band energies (16 atoms, 30 k-points, bands at 4 k-points): 30 s on 32 vCPUs (AMD EPYC).", "r²SCAN+rVV10 single point with independent-particle optics (16 atoms, 48 k-points, 24-point k-mesh for the optics, 210 bands, k·p interpolation between the k-points): 75 s on 4 vCPUs (AMD EPYC).", "r²SCAN+rVV10 single point with independent-particle optics (16 atoms, 48 k-points, 1 k-point for the optics, 50 empty bands): 51 s on 4 vCPUs (AMD EPYC).", "Together these used 24 vCPU-minutes."]}}